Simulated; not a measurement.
{"formula": "WOF3", "space_group": "P2_12_12_1", "property": "orbital make-up of the electronic states", "method": {"name": "r²SCAN+U (U = 3 eV on W), with Löwdin's projections of the states", "program": "our DFT code", "known_error": "In our tests on eleven compounds of Cr to Ni, VASP's U, which acts on other orbitals than our DFT code's, gave the d states 1 to 9 points more of the valence edge, in one made the lowest empty state another band's, and moved the d states' centre up by up to 0.4 eV and the anion's p down by up to 0.6 in the five where those were compared, while another choice of orbitals often changes a share by 10 to 60% of itself."}, "notes": ["Our DFT code projects the states on free atoms' orbitals, made orthogonal by Löwdin's method, and our own script averages over energy, so counts and shares are approximate.", "A shell's centre is the mean energy of the middle 80% of its filled states, over all its element's atoms, and its marks are the means around their 10% and 90% points. Its count includes its share of the bonds, so a formally empty shell has one too.", "What a shell has below the lowest energy that is counted, as in the 2s bands of N, O and F, is left out, so its count can be short.", "Energies are from the valence-band top, and states are counted down to −12 eV. A shell may have gaps between its marks, so its centre is a mean and needn't be a level. Weight in a distant band can pull a mark far out, and the centre too.", "The U lowers the filled states of the shell that it acts on and raises the empty ones, so these figures depend on its size.", "The shares of the highest filled and the lowest empty state are means over any states that are degenerate with them. Those within 0.3 eV can differ, since a flatter band nearby can outweigh that state.", "The rest of the states lies in shells that aren't named, such as most elements' outer s, or in no orbital, as between the atoms. Most metals' empty p shells aren't projected on, so their neighbours' counts and shares take in part of that weight.", "These states are calculated without spin–orbit coupling, which would split W 5d.", "The remaining notes are on the crystal's structure and ground state.", "The gap in r²SCAN+U may be too narrow, but a U on Mo or W can also open a gap in a crystal that is really a metal.", "The magnetic orders were compared without spin–orbit coupling, which is strong on W, and can change which is lowest.", "r²SCAN+U can choose the wrong magnetic order, or give one to a crystal that really has none.", "A U can give moments to a compound with one d electron that really has none, as it does the metal SrVO₃, and VO₂, whose ions really pair."], "caution": "The crystal's structure or ground state is in some doubt; see the notes after the results.", "values": {"filled_shells": {"W 5d": {"electrons_per_atom": 3.1, "centre_eV": -5.04, "lower_mark_eV": -7.7, "upper_mark_eV": -0.1}, "O 2p": {"electrons_per_atom": 4.8, "centre_eV": -4.5, "lower_mark_eV": -7.4, "upper_mark_eV": -2.9}, "F 2p": {"electrons_per_atom": 5.5, "centre_eV": -4.8, "lower_mark_eV": -7.0, "upper_mark_eV": -3.3}}, "shares_within_0.3_eV_of_the_valence_band_top_percent": {"W 5d": 63, "F 2p": 28, "O 2p": 7, "the rest": 2}, "shares_within_0.3_eV_of_the_conduction_band_bottom_percent": {"W 5d": 80, "F 2p": 13, "O 2p": 5, "the rest": 3}, "shares_of_the_highest_filled_state_percent": {"W 5d": 63, "F 2p": 27, "O 2p": 8, "the rest": 2}, "shares_of_the_lowest_empty_state_percent": {"W 5d": 81, "F 2p": 13, "O 2p": 3, "the rest": 3}}, "structure": {"cell": {"a": 5.103, "b": 5.556, "c": 9.226}, "sites": [["W", "4a", 0.1521, 0.1273, 0.1424], ["O", "4a", 0.0152, 0.3785, 0.2418], ["F", "4a", 0.0287, 0.898, 0.7407], ["F", "4a", 0.1714, 0.6447, 0.4978], ["F", "4a", 0.2606, 0.8948, 0.0098]], "relaxed_in": "r²SCAN+U (U = 3 eV on W)", "starting_structure": "a calculated one from the Alexandria database"}, "ground_state": {"method": "r²SCAN+U", "program": "our DFT code", "energy_above_hull_meV_per_atom": 0, "magnetic_order": "antiferromagnetic"}, "notes_on_the_results": {"notes": ["The remaining notes are on the crystal's structure and ground state.", "The electrons with a U may settle in several states, and this is the lowest that a search found in this cell."]}, "run_times": {"this_property": ["Our DFT code, r²SCAN+U single point with density of states (20 atoms, 75 k-points, 660-point k-mesh for the density of states, spin-polarised): 2.3 min on 16 vCPUs (AMD EPYC)."]}}